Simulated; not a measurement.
{"title": "GeCl₄(g) → GeCl₃* + Cl*, at an adatom and the nearest rest atom (bare Ge and bare Ge) on Ge(111)-2×2 with adatoms", "sort": "dissociative adsorption", "process": "epitaxy on Ge from the vapour, or its doping, pretreatment or contamination", "equation": "GeCl₄(g) → GeCl₃* + Cl*", "surface": "Ge(111)-2×2 with adatoms: one adatom over a second-layer atom (the T4 site) and one rest atom in each 2×2 unit, as a model of the clean face's larger reconstruction. It is clean. The site is an adatom and the nearest rest atom (Ge and Ge), which are bare. In the equation, * marks a group on the surface.", "molecules": ["germanium tetrachloride"], "series": [{"series": "dissociative adsorption, as the reaction changes (crystal: Ge; face: (111)-2×2 with adatoms; cover of the other sites: none; at an adatom and the nearest rest atom (bare Ge and bare Ge))", "what_changes": "the reaction", "here": "GeCl₄(g) → GeCl₃* + Cl*"}, {"series": "dissociative adsorption, as the crystal changes (reaction: GeCl₄(g) → GeCl₃* + Cl*; face: (111)-2×2 with adatoms; cover of the other sites: none; site: an adatom and the nearest rest atom)", "what_changes": "the crystal", "here": "Ge, at an adatom and the nearest rest atom (bare Ge and bare Ge)"}], "method": {"slab": "The slab has 8 atomic layers, and was built at the bulk's r²SCAN+rVV10 lattice constants. Its lowest two layers are held, as is the underside's ending of H. The top's reconstruction and cover were chosen, and weren't tested against others. For this record DFT relaxed all but the 36 held atoms of the slab's 111 (Ge₉₉H₁₂), in a periodic cell of 13.86 by 13.86 Å at 60° (1.66 nm²) that is 32.5 Å high.", "dft": "Plane-wave PAW DFT in our DFT code, with a cutoff of 510 eV (around which the plane waves fade out), a 2×2 mesh of k-points shifted from Γ by 0.5 and 0.5 of a step, Gaussian smearing of 0.02 eV and a dipole correction. Each gas is one molecule in a box, at the same cutoff. Structures were converged on r²SCAN+rVV10's own forces, to 0.03 eV/Å unless a doubt says otherwise, by our optimiser, in which a learned potential only chooses the next point. Each energy is then a single point with a search for lower electronic states, magnetic ones included. The values in HSE06-D3(BJ), rev-vdW-DF2 and RPBE are such single points on r²SCAN+rVV10's structures, and not those methods' own minima or saddles. RPBE has no dispersion term, so can put a state that dispersion binds, as it does a large adsorbed molecule, far too high.", "search": "Paths were searched with the potential PET-MAD (PET-MAD-S 1.6, learned from r²SCAN without spin), with D3(BJ) added. From 4 choices of reacting atoms it relaxed 106 poses with the bonds half made, tried to climb from 16 of them to saddles, and drove the bonds from 10 other starts, and found 7 paths, repeats included. The choices were of these sorts: GeCl₃ goes to the Ge adatom and Cl to the Ge rest atom; GeCl₃ goes to the Ge rest atom and Cl to the Ge adatom. 3 of the lowest paths were then tried in DFT. The record gives one that runs downhill from the gas if there is one, and otherwise the lowest, preferring those without side reactions. Each saddle has a negative curvature in DFT, and was followed down on both sides. A lower path, or another reaction altogether, may exist. Any barrier between the gas and the path's start wasn't searched for in DFT.", "zero_point_terms": "They are harmonic, from the vibrations of 14 atoms at and around the reacting bonds, with all the others held. Each is for r²SCAN+rVV10's own states, and needn't suit a method whose value is between others.", "warnings": "The optimiser's points go through the program's interface for dynamics, which can warn of a trajectory's energy whenever the search jumps to an unrelated structure. A real change of electronic state at a given structure shows against its single point, and is then listed as a doubt."}, "known_errors": ["This sort of step missed our check against measurements. Against 3 measured activation energies of hydrides' and HCl's sticking on Si(001) and Ge(001), with zero-point terms added and the lowest of our mechanisms for each, r²SCAN+rVV10 was off by 0.33 eV on average (98% of their mean size), and too low in each. On the same structures the error was 0.26 eV (77%) in HSE06-D3(BJ), 0.21 eV (62%) in rev-vdW-DF2, 0.19 eV (57%) in RPBE. An apparent activation energy of sticking is only a rough measure of the saddle's energy from the gas.", "In 94 random steps of this kind, a second search with two to four times the tries found a path more than 0.1 eV lower, or one with no barrier, in 6, where barriers averaged 1.0 eV. Six slower ones hadn't ended, and neither search can find a mechanism that wasn't among its routes.", "On our structures, mostly of non-metals, VASP's single points repeated 133 of r²SCAN+rVV10's barriers to 0.008 eV on average (1% of their mean size), and 159 reaction energies to 0.012 eV (1%). A finer k-mesh moved such values by under 0.01 eV on average (under 1%), and by 0.17 eV at most.", "Energies are electronic ones, extrapolated to no smearing, with no zero-point, thermal or entropy terms and no spin–orbit coupling. They hold for this slab and coverage, and the slab's size wasn't varied for this case."], "doubts": ["Some of these results are doubtful; see the notes after them."], "reacting_bonds": {"site_and_mechanism": "GeCl₃ goes to the Ge rest atom and Cl to the Ge adatom", "bonds_to_form": ["Ge112–Ge3", "Cl113–Ge110"], "bonds_to_break": ["Ge112–Cl113"]}, "outcome": "One saddle was found on the path.", "values": [{"quantity": "barrier", "definition": "The energy of the saddle less that of the path's start.", "eV": {"r²SCAN+rVV10": 0.02, "HSE06-D3(BJ)": 0.02, "rev-vdW-DF2": 0.0, "RPBE": 0.02}, "agreement": "The slab's 3 methods with dispersion span 0.02 eV.", "zero_point_term_to_add_eV": {"r²SCAN+rVV10": 0.0}}, {"quantity": "saddle's energy from the gas", "definition": "The energy of the saddle less that of the reactants apart. It's negative where the saddle lies below the gas's level.", "eV": {"r²SCAN+rVV10": -0.5, "HSE06-D3(BJ)": -0.72, "rev-vdW-DF2": -0.5, "RPBE": 0.52}, "agreement": "The slab's 3 methods with dispersion agree on the sign, and span 0.22 eV, or 44% of r²SCAN+rVV10's value. RPBE, without dispersion, has the opposite sign to r²SCAN+rVV10.", "zero_point_term_to_add_eV": {"r²SCAN+rVV10": 0.0}}, {"quantity": "reverse barrier", "definition": "The energy of the saddle less that of the path's end.", "eV": {"r²SCAN+rVV10": 1.47, "HSE06-D3(BJ)": 1.57, "rev-vdW-DF2": 1.26, "RPBE": 1.49}, "agreement": "The slab's 3 methods with dispersion span 0.31 eV, or 21% of r²SCAN+rVV10's value.", "zero_point_term_to_add_eV": {"r²SCAN+rVV10": -0.02}}, {"quantity": "largest rise", "definition": "Each method's own largest rise from one state to a later one, between the reactants and the products, among the states that it calculated. In r²SCAN+rVV10 it's from the path's start to the saddle.", "eV": {"r²SCAN+rVV10": 0.02, "HSE06-D3(BJ)": 0.02, "rev-vdW-DF2": 0.0, "RPBE": 0.52}, "agreement": "The slab's 3 methods with dispersion span 0.02 eV.", "zero_point_term_to_add_eV": {"r²SCAN+rVV10": 0.0}}, {"quantity": "adsorption energy", "definition": "The energy of the path's start less that of the reactants apart. It's negative where the gas binds. In that state Ge3–Ge112 formed already, though none of the step's bonds has parted. Only places near the reacting sites were searched.", "eV": {"r²SCAN+rVV10": -0.52, "HSE06-D3(BJ)": -0.73, "rev-vdW-DF2": -0.5, "RPBE": 0.5}, "agreement": "The slab's 3 methods with dispersion agree on the sign, and span 0.23 eV, or 44% of r²SCAN+rVV10's value. RPBE, without dispersion, has the opposite sign to r²SCAN+rVV10.", "zero_point_term_to_add_eV": {"r²SCAN+rVV10": 0.0}}, {"quantity": "reaction energy", "definition": "The energy of the path's end less that of the reactants apart. It's negative where the step releases energy. The product is the minimum in which this path ends, and may not be the lowest.", "eV": {"r²SCAN+rVV10": -1.98, "HSE06-D3(BJ)": -2.29, "rev-vdW-DF2": -1.76, "RPBE": -0.97}, "agreement": "The slab's 3 methods with dispersion agree on the sign, and span 0.53 eV, or 27% of r²SCAN+rVV10's value. RPBE, without dispersion, has the same sign as r²SCAN+rVV10.", "zero_point_term_to_add_eV": {"r²SCAN+rVV10": 0.02}}], "rate_constants": {"about": "log₁₀ of rates in s⁻¹ over one saddle at one site, by harmonic transition-state theory. Each takes its method's energies, and r²SCAN+rVV10's quantum vibrations of the atoms that the zero-point terms cover, with those under 50 cm⁻¹ raised to that. The spread is that of the methods with dispersion. It isn't the whole error, since tunnelling, other paths, anharmonic motion and the other atoms' entropy are left out. None is given where a barrier is too low for the theory, or from a molecule that the method binds by under 3kT. They haven't been checked against measurements, and aren't rates of growth or etching.", "tables": [{"of": "From the gas over the saddle. It's for a free site and an ideal gas at 1 Torr, and holds while adsorbed molecules mostly desorb again. None is given where they would mostly fill the site.", "rates": [{"celsius": 400, "log10_per_second": {"r²SCAN+rVV10": 4.4, "HSE06-D3(BJ)": null, "rev-vdW-DF2": 4.4, "RPBE": -3.2}}, {"celsius": 500, "log10_per_second": {"r²SCAN+rVV10": 4.1, "HSE06-D3(BJ)": null, "rev-vdW-DF2": 4.0, "RPBE": -2.6}}]}, {"of": "Backwards from the path's end over the saddle.", "rates": [{"celsius": 300, "log10_per_second": {"r²SCAN+rVV10": -0.5, "HSE06-D3(BJ)": -1.4, "rev-vdW-DF2": 1.4, "RPBE": -0.6}, "spread_in_decades": 2.8}, {"celsius": 400, "log10_per_second": {"r²SCAN+rVV10": 1.4, "HSE06-D3(BJ)": 0.7, "rev-vdW-DF2": 3.0, "RPBE": 1.3}, "spread_in_decades": 2.3}, {"celsius": 500, "log10_per_second": {"r²SCAN+rVV10": 2.8, "HSE06-D3(BJ)": 2.2, "rev-vdW-DF2": 4.2, "RPBE": 2.7}, "spread_in_decades": 2.0}]}]}, "states": {"about": "All of these are r²SCAN+rVV10's, unless a key names another method. An atom's number is its place in the cell, and a bonded neighbour is any atom within about 1.3 times the sum of the covalent radii, which at a saddle can be a mere contact. Energies count from the surface before the step, with any arriving gas far away. An imaginary wavenumber is from DFT's curvature along a direction that the optimiser's model gave, so its size is a lower limit. Bader's charges are left out where their basins were doubtful, and on a slab with covalent bonds between like atoms, where their signs can mislead. Löwdin's are on another scale, and are too positive by the electrons that their orbitals miss, as their mean shows. A slab's gap and edges are those of the whole thin slab at its k-points, surface states and underside included, so they aren't the material's own. Those points omit Γ, so they can overstate even the slab's gap, and serve only to compare states. Where a molecule has no bound empty level, its LUMO is a state of its box. The dipole is the whole cell's, and is positive where its positive end is on top.", "in_order": [{"state": "the surface before the step", "is": "a minimum", "bonded_neighbours_Å": {"Ge3": "Ge14 2.48, Ge17 2.48, Ge15 2.48", "Ge110": "Ge16 2.59, Ge2 2.62, Ge4 2.63, Ge6 2.63"}, "loewdin_charges_e": {"Ge3": -0.09, "Ge110": 0.11, "mean of all atoms": 0.03}, "gap_eV": {"r²SCAN+rVV10": 0.6, "HSE06-D3(BJ)": 0.87}, "band_edges_from_the_vacuum_eV": {"r²SCAN+rVV10": {"highest_filled": -4.81, "lowest_empty": -4.21}, "HSE06-D3(BJ)": {"highest_filled": -4.88, "lowest_empty": -4.0}}, "dipole_e_Å": -0.27}, {"state": "the arriving gas", "is": "a molecule of GeCl₄", "lengths_Å": {"Ge112–Cl113": 2.11}, "bonded_neighbours_Å": {"Ge112": "Cl113 2.11, Cl114 2.11, Cl115 2.11, Cl116 2.11", "Cl113": "Ge112 2.11"}, "loewdin_charges_e": {"Ge112": 1.06, "Cl113": -0.19, "mean of all atoms": 0.06}, "homo_lumo_gap_eV": {"r²SCAN+rVV10": 5.29, "HSE06-D3(BJ)": 6.33}}, {"state": "the path's start", "is": "a minimum", "energy_eV": -0.52, "lengths_Å": {"Ge112–Ge3": 2.56, "Cl113–Ge110": 4.22, "Ge112–Cl113": 2.27}, "bonded_neighbours_Å": {"Ge3": "Ge14 2.44, Ge15 2.44, Ge17 2.44, Ge112 2.56", "Ge110": "Ge2 2.61, Ge6 2.62, Ge16 2.62, Ge4 2.64", "Ge112": "Cl116 2.20, Cl114 2.27, Cl115 2.27, Cl113 2.27, Ge3 2.56", "Cl113": "Ge112 2.27"}, "loewdin_charges_e": {"Ge3": 0.03, "Ge110": 0.18, "Ge112": 0.83, "Cl113": -0.31, "mean of all atoms": 0.03}, "gap_eV": {"r²SCAN+rVV10": 0.62, "HSE06-D3(BJ)": 0.9}, "dipole_e_Å": -1.23}, {"state": "the saddle", "is": "a saddle", "energy_eV": -0.5, "lengths_Å": {"Ge112–Ge3": 2.55, "Cl113–Ge110": 3.84, "Ge112–Cl113": 2.32}, "angles_deg": {"Cl113–Ge112–Ge3": 87, "Ge112–Cl113–Ge110": 101}, "imaginary_wavenumber_per_cm": 31, "bonded_neighbours_Å": {"Ge3": "Ge14 2.44, Ge15 2.44, Ge17 2.45, Ge112 2.55", "Ge110": "Ge2 2.60, Ge6 2.62, Ge16 2.62, Ge4 2.64", "Ge112": "Cl116 2.19, Cl114 2.22, Cl115 2.32, Cl113 2.32, Ge3 2.55", "Cl113": "Ge112 2.32"}, "loewdin_charges_e": {"Ge3": 0.04, "Ge110": 0.19, "Ge112": 0.81, "Cl113": -0.34, "mean of all atoms": 0.03}, "gap_eV": {"r²SCAN+rVV10": 0.61, "HSE06-D3(BJ)": 0.9}, "dipole_e_Å": -1.23}, {"state": "the path's end", "is": "a minimum", "energy_eV": -1.98, "lengths_Å": {"Ge112–Ge3": 2.44, "Cl113–Ge110": 2.18, "Ge112–Cl113": 4.84}, "bonded_neighbours_Å": {"Ge3": "Ge15 2.43, Ge14 2.43, Ge17 2.43, Ge112 2.44", "Ge110": "Cl113 2.18, Ge2 2.62, Ge6 2.62, Ge4 2.63, Ge16 2.87", "Ge112": "Cl114 2.16, Cl116 2.16, Cl115 2.16, Ge3 2.44", "Cl113": "Ge110 2.18"}, "loewdin_charges_e": {"Ge3": -0.01, "Ge110": 0.33, "Ge112": 0.78, "Cl113": -0.23, "mean of all atoms": 0.03}, "gap_eV": {"r²SCAN+rVV10": 0.55, "HSE06-D3(BJ)": 0.82}, "dipole_e_Å": -0.83}]}, "structures": {"about": "Positions in Å of the reacting groups and the atoms that hold them, with the vacuum along +z. The slab is periodic in its plane, so two bonded atoms may be printed a cell apart. The minima and saddles are r²SCAN+rVV10's.", "the path's start": "Ge2 9.33 0.10 18.04; Ge3 5.77 2.00 18.39; Ge4 12.60 2.01 18.06; Ge6 9.32 3.92 18.05; Ge14 6.91 0.04 17.48; Ge15 3.50 2.01 17.48; Ge16 10.42 2.02 16.87; Ge17 6.90 3.97 17.48; Ge110 10.38 2.00 19.49; Ge112 5.77 1.99 20.95; Cl113 6.92 0.04 20.90; Cl114 6.89 3.96 20.92; Cl115 3.49 2.00 20.90; Cl116 5.76 1.98 23.14", "the saddle": "Ge2 9.33 0.10 18.02; Ge3 5.75 1.98 18.38; Ge4 12.60 2.01 18.06; Ge6 9.32 3.91 18.07; Ge14 6.91 0.03 17.47; Ge15 3.49 2.02 17.48; Ge16 10.42 2.03 16.87; Ge17 6.89 3.96 17.50; Ge110 10.38 1.98 19.49; Ge112 5.75 1.98 20.92; Cl113 7.25 0.21 20.82; Cl114 6.82 3.92 21.06; Cl115 3.46 2.30 20.82; Cl116 5.57 1.64 23.08", "the path's end": "Ge2 9.38 0.17 18.13; Ge3 5.77 2.00 18.07; Ge4 12.50 2.00 18.11; Ge6 9.38 3.84 18.13; Ge14 6.97 -0.02 17.46; Ge15 3.43 2.01 17.43; Ge16 10.39 2.01 16.83; Ge17 6.97 4.03 17.46; Ge110 10.40 2.00 19.70; Ge112 5.74 2.01 20.51; Cl113 10.38 1.99 21.88; Cl114 6.75 3.72 21.35; Cl115 3.74 2.04 21.34; Cl116 6.70 0.27 21.36"}, "notes_on_the_results": {"doubts": ["At the saddle none of the step's own bonds is clearly forming or breaking: each is either well beyond a bond's length or little changed by the unstable mode, in which Cl113 moves most. So it's either a very loose saddle or that of another motion on the way, such as a group's turning. Values that rest on it are this path's, and a better path may lie lower."]}, "run_times": ["relaxations with the learned potential PET-MAD and D3(BJ) (111 atoms): 57 s on 8 vCPUs (AMD EPYC).", "search for the step's paths with the learned potential PET-MAD and D3(BJ) (116 atoms): 1,434 s on 16 vCPUs (Intel Xeon).", "r²SCAN+rVV10 relaxation in our DFT code, with the learned potential PET-MAD choosing the steps, 4 runs (111 to 116 atoms): 125 to 736 s each on 16 vCPUs (AMD EPYC, Intel Xeon).", "r²SCAN+rVV10 single point in our DFT code, with a search for lower electronic states, 7 runs (111 to 116 atoms): 430 to 900 s each on 16 vCPUs (AMD EPYC, Intel Xeon).", "r²SCAN+rVV10 relaxation of a molecule in our DFT code, with the learned potential PET-MAD choosing the steps (5 atoms): 18 s on 8 vCPUs (AMD EPYC).", "r²SCAN+rVV10 single point of a molecule in our DFT code, with a search for lower electronic states (5 atoms): 20 s on 8 vCPUs (AMD EPYC).", "r²SCAN+rVV10 search for saddles and their ends in our DFT code, with the learned potential PET-MAD choosing the steps (116 atoms): 10,263 s on 16 vCPUs (Intel Xeon).", "rev-vdW-DF2 single point of a molecule in our DFT code, with a search for lower electronic states (5 atoms): 14 s on 8 vCPUs (AMD EPYC).", "RPBE single point of a molecule in our DFT code, with a search for lower electronic states (5 atoms): 8 s on 8 vCPUs (AMD EPYC).", "HSE06-D3(BJ) single point of a molecule in our DFT code, with a search for lower electronic states (5 atoms): 18 s on 8 vCPUs (AMD EPYC).", "rev-vdW-DF2 single point in our DFT code, with a search for lower electronic states (111 atoms): 736 s on 16 vCPUs (Intel Xeon).", "RPBE single point in our DFT code, with a search for lower electronic states (111 atoms): 1,176 s on 16 vCPUs (Intel Xeon).", "HSE06-D3(BJ) single point in our DFT code, with a search for lower electronic states (111 atoms): 895 s on 32 vCPUs (Intel Xeon).", "rev-vdW-DF2 single points on 3 structures in our DFT code, with a search for lower electronic states (116 atoms): 1,240 s on 16 vCPUs (AMD EPYC).", "RPBE single points on 3 structures in our DFT code, with a search for lower electronic states (116 atoms): 1,639 s on 16 vCPUs (Intel Xeon).", "HSE06-D3(BJ) single points on 3 structures in our DFT code, with a search for lower electronic states (116 atoms): 118 s on one H100.", "r²SCAN+rVV10 force constants by finite differences in our DFT code, 4 runs (111 to 116 atoms): 2,528 to 3,437 s each on 16 vCPUs (AMD EPYC, AMD EPYC 9755).", "r²SCAN+rVV10 force constants by finite differences in our DFT code (5 atoms): 67 s on 8 vCPUs (AMD EPYC)."]}